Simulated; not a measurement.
{"formula": "Hf2Zn3In", "space_group": "Fmmm", "property": "optical response and colour of a metal", "method": {"name": "r²SCAN", "program": "dft", "known_error": "In our tests on 21 metals, its reflectance near 633 nm missed the measured one by 4 percentage points in the median, but by 19 to 28 in copper, TiN and AuAl₂, and in an earlier test by 38 in VN."}, "notes": ["The spectrum is that of independent particles, without local fields or spin–orbit coupling. The free electrons' damping isn't calculated, but taken as 0.1 eV. The transitions between bands are smeared by 0.1 eV, and their lifetimes, which would smooth peaks and dips, are left out.", "A reflectance is a flat surface's at normal incidence, and the colour is that of its mirror reflection in daylight. They and ε are means over polarisations. The film is free-standing and has that mean ε, and the sunlight is AM1.5G. The sphere is far smaller than the wavelength, and a value for a range is a mean over photon energy. The dip is the lowest clear local minimum from 390 to 750 nm, and its place is only rough.", "The lowest plasmon is taken as the first energy at which ε₁ rises through zero with an ε₂ under 2, or under 5 if that zero is sharp. The strongest peak of energy loss can lie far higher. Over 8 eV ε₁ often grazes zero, so the plasmon can be many eV wide, and another zero could have counted. Its energy hasn't been tested against measurement."], "values": {"unscreened_plasma_energy_of_free_electrons_eV": 3.52, "least_unscreened_plasma_energy_over_polarisations_eV": 3.36, "polarisation_of_plasmon_and_onset": "along a", "lowest_plasmon_eV": 14.88, "interband_onset_eV": null, "reflectance_percent": {"450 nm": 42, "550 nm": 47, "633 nm": 51, "650 nm": 52}, "permittivity_at_633_nm": {"ε1": 2.9, "ε2": 18}, "dip_in_reflectance": {"wavelength_nm": 420, "reflectance_percent": 41}, "interband_ε2": {"0.5 eV": 38, "0.75 eV": 27, "1 eV": 23, "1.25 eV": 24, "1.5 eV": 22, "2 eV": 17, "3 eV": 13, "5 eV": 13}, "colour_CIELAB": {"L*": 74, "a*": 1, "b*": 5, "C*": 6}, "sunlight_absorbed_by_an_opaque_piece_percent": 48, "daylight_through_a_10_nm_film_percent": 28, "width_of_hyperbolic_range_eV": 0.0, "absorption_of_a_small_sphere_in_water_um2_per_um3": {"400 to 700 nm": 14, "700 to 1350 nm": 5.2}, "mean_interband_ε2_from_800_to_2500_nm": 26}, "structure": {"cell": {"a": 6.325, "b": 8.829, "c": 15.278}, "sites": [["Hf", "8f", 0.25, 0.25, 0.25], ["Hf", "8g", 0.2437, 0, 0], ["Zn", "8i", 0, 0, 0.1619], ["Zn", "16m", 0, 0.2426, 0.0806], ["In", "8i", 0, 0, 0.3343]], "relaxed_in": "r²SCAN", "starting_structure": "a calculated one from the Alexandria database"}, "ground_state": {"method": "r²SCAN", "program": "dft", "energy_above_hull_meV_per_atom": 31, "magnetic_order": "none"}, "notes_on_the_results": {"notes": ["The free electrons' plasma energy is 3.52 eV (3.8 along a, 3.4 along b and 3.4 along c). The plasmon is given for light polarised along a, where the crystal conducts best. That polarisation's ε₁ first rises through zero at 1.28 eV, but with an ε₂ of 23 that is too damped to count as a plasmon. The lowest zero that is sharp, or has little loss, is the plasmon at 14.88 eV.", "Up to 8 eV, the mean ε₂ of the transitions between bands has a local peak of 17 at 4.0 eV. For light polarised along a, the ε₂ of the transitions between bands is already over 1 at 0.3 eV, the lowest energy that is looked at, so no onset is given. A clear window, in which it stays under 1 just above the plasmon, is looked for only where the plasmon lies under 5 eV.", "At 633 nm, by axis, ε is −3.6 + 15i along a, 6.4 + 20i along b and 5.9 + 19i along c. Depending on the polarisation, it reflects 55% along a, 49% along b and 49% along c, a contrast of 6 points.", "The absorption of a small sphere of it in water has no strong, clear peak between 0.5 and 5 eV, but rises to 42 μm² per μm³ by 5 eV. The sphere's plasmon needs ε₁ near −3.5 and a small ε₂.", "From 1.50 eV to 2.26 eV, ε₁ is negative for one polarisation and positive for another, and that is the widest of several such stretches. But to count as hyperbolic it has to be larger in size than ε₂ in both, and no such range is 0.05 eV wide. Within that stretch it comes nearest at 1.84 eV, where ε is −5.0 + 18i along a, 7.5 + 20i along b and 6.7 + 20i along c."]}, "run_times": {"this_property": ["r²SCAN single point with independent-particle optics (12 atoms, 300 k-points, 150-point k-mesh for the optics, 185 bands, k·p interpolation between the k-points): 2.6 min on 4 vCPUs (AMD EPYC)."]}}